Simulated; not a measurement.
{"formula": "Cu2ZnSiTe3S", "space_group": "Cm", "property": "point defect", "of": {"defect": "Te vacancy", "site": ["Te", "4b", 0.12, 0.2422, 0.7334]}, "method": {"name": "HSE06 supercell at one k-point, with the atoms held where r²SCAN left them after a search in PBEsol, and corrected for its size", "program": "VASP 6.6.1, with our DFT code for the band gap and the permittivities, and pydefect 0.10.1 for the correction", "known_error": "Seven anion vacancies' levels were 0.5 eV from measured ones on average."}, "notes": ["Charges from +2 to 0 were calculated, in a supercell of 48 atoms whose images lie 10.8 Å apart. There, at one mean-value k-point, away from Γ, VASP relaxed nine defect structures with PBEsol, and then, with r²SCAN, the best at each charge that the defect held. A relaxation stops, often at its first step in the second functional, once it is predicted to gain under 4 meV more in the first or 8 meV in the second, and that gain is counted. One that runs out of steps may have up to 50 meV left. The size correction (after Kumagai and Oba) uses a static permittivity of 11.8 to 12.3 by axis. Of two sites it is on the one that is lowest at a charge of +2, by 0.08 eV in PBEsol. Its other charges were started only there, and on another site its levels may differ.", "The remaining notes are on the crystal's structure and ground state.", "r²SCAN puts Cu's and Ag's filled d levels too high, so such a compound's gap is typically 0.6 to 1.1 eV too narrow, and can close."], "caution": "Some of these results are doubtful; see the notes after them.", "values": {"host_band_gap_eV": 1.11, "stable_charges": [0], "further_charges_may_be_stable": true, "transition_levels": []}, "structure": {"cell": {"a": 8.15, "b": 8.236, "c": 7.008, "beta": 124.71}, "sites": [["Cu", "4b", 0, 0.2234, 0], ["Zn", "2a", 0.4683, 0, 0.4627], ["Si", "2a", 0.0046, 0, 0.4626], ["Te", "2a", 0.6222, 0, 0.2084], ["Te", "4b", 0.12, 0.2422, 0.7334], ["S", "2a", 0.1074, 0, 0.2331]], "relaxed_in": "r²SCAN", "starting_structure": "a calculated one from the Open Quantum Materials Database"}, "ground_state": {"method": "r²SCAN", "program": "our DFT code", "energy_above_hull_meV_per_atom": 48, "magnetic_order": "none"}, "notes_on_the_results": {"notes": ["VASP then ran HSE06 on three of the defect's structures and on the perfect cell, with the atoms held. Those are the states that were stable in r²SCAN or might become so, and the hybrid hasn't tested any other charge. The valence-band top is the perfect cell's highest level, moved by r²SCAN's step from its k-point to the true top, and the gap of 1.1 eV is HSE06's by our DFT code. These values leave out spin–orbit coupling, which narrows the ground state's gap by 0.06 eV.", "The defect seems to be neutral at every Fermi level, with no level found in the gap. No positive state was found to be stable in the gap (though the crossing (+2/0) lies only 0.02 eV inside the valence band). No negative state was found to be stable in the gap.", "Counting from the valence-band top, the study from r²SCAN's energies, in the same gap, has (+2/0) at 0.05 eV. Not all of that study's levels are settled.", "At a charge of 0, its nearest Si (at first 2.54 Å away) moves about 0.45 Å inwards, its 2 nearest Cu (at first 2.56 Å away) move about 0.45 Å outwards, and its nearest Zn (at first 2.64 Å away) moves about 0.4 Å outwards.", "No run was made at a negative charge, since the search stops where PBEsol shows no level of the defect's own for more electrons, so such a state isn't ruled out.", "The study in r²SCAN has these doubts, which the hybrid hasn't tested. A separate search, for the crystal's doping limits, found this defect lower, with a formation energy at the valence-band top of 3.62 eV at a charge of −2, though perhaps on another site. So a stable charge or a level may be missing or wrong here."]}, "run_times": {"this_property": ["Our DFT code, r²SCAN single point (8 atoms, 60 k-points): 8 s on 4 vCPUs (Intel Xeon 6975P-C).", "Our DFT code, HSE06 single point with band energies (8 atoms, 75 k-points, bands at 3 k-points): 1.8 min on 16 vCPUs (AMD EPYC).", "Our DFT code, r²SCAN single point with band energies (8 atoms, 100 k-points, bands at 4 k-points): 17 s on 4 vCPUs (Intel Xeon Platinum 8488C).", "Our DFT code, r²SCAN DFPT Γ-point phonons, permittivity and Born charges with their ground state (8 atoms, 200 k-points, further k-points of its own for the field's response): 2.2 min on 16 vCPUs (AMD EPYC).", "pydefect, finite-size charge corrections, 9 runs: 2 to 3 s each on 4 vCPUs, summing to 19 s.", "Its runs, timed or not, include those on the perfect crystal, and the semilocal search for the defect's structures."]}}